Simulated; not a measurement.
{"formula": "Mg2Cd2TeSe3", "space_group": "C2", "property": "point defect", "of": {"defect": "Se vacancy", "site": ["Se", "4c", 0.25, 0.2359, 0.2595]}, "method": {"name": "r²SCAN+rVV10 supercell at one k-point, searched from several starting structures in PBEsol, corrected for its size, and set against HSE06's band edges", "program": "VASP 6.6.1, with our DFT code for the band edges and the permittivity, and pydefect 0.10.1 for the correction", "known_error": "Seven anion vacancies' levels were 0.6 eV from measured ones on average; formation energies were 0.5 eV off for Schottky and Frenkel pairs, nearly all in halides, and a like calculation of neutral oxygen vacancies was 0.8 eV off."}, "notes": ["The remaining notes are on the crystal's structure and ground state.", "The gap in r²SCAN+rVV10 is typically 20 to 30% too narrow, by our tests.", "With spin–orbit coupling a gap in r²SCAN+rVV10 is usually too narrow, so it needn't be nearer the real one than the gap without."], "caution": "Some of these results are doubtful; see the notes after them.", "values": {"host_band_gap_eV": 2.38, "stable_charges": [2, 0], "further_charges_may_be_stable": true, "transition_levels": [{"charges": "+2/0", "above_valence_band_eV": 1.23, "below_conduction_band_eV": 1.15}], "formation_energy_with_fermi_level_at_valence_band_top_eV": {"+2": -0.44, "0": 2.02}, "formation_energy_with_fermi_level_in_mid_gap_eV": 1.94, "growth_for_these_energies": {"favours_the_defect": "most", "chemical_potentials_from_elements_at_0_K_eV": {"Se": -1.45}, "in_equilibrium_with": ["the phases into which the crystal would decompose, in its place", "elemental Cd", "solid CdSe from the Materials Project"]}, "opposite_growth": {"chemical_potentials_from_elements_at_0_K_eV": {"Se": -0.42}, "in_equilibrium_with": ["the phases into which the crystal would decompose, in its place", "elemental Te", "solid CdSe from the Materials Project", "solid CdTe from the Materials Project"], "adds_to_formation_energy_eV": 1.03}}, "structure": {"cell": {"a": 13.672, "b": 6.128, "c": 6.129, "beta": 116.44}, "sites": [["Mg", "4c", 0.132, 0, 0.3975], ["Cd", "4c", 0.128, 0.4753, 0.8691], ["Te", "2a", 0, 0.7496, 0], ["Se", "2b", 0, 0.2245, 0.5], ["Se", "4c", 0.25, 0.2359, 0.2595]], "relaxed_in": "r²SCAN+rVV10", "starting_structure": "a calculated one from the Open Quantum Materials Database"}, "ground_state": {"method": "r²SCAN+rVV10", "program": "our DFT code", "energy_above_hull_meV_per_atom": 49, "magnetic_order": "none"}, "notes_on_the_results": {"notes": ["Charges from +2 to 0 were calculated, in a supercell of 48 atoms whose images lie 11.5 Å apart. There, at one mean-value k-point, away from Γ, VASP relaxed eight defect structures with PBEsol, and then, with r²SCAN+rVV10, the best at each charge that the defect held. A relaxation stops, often at its first step in the second functional, once it is predicted to gain under 4 meV more in the first or 8 meV in the second, and that gain is counted. One that runs out of steps may have up to 50 meV left. The size correction (after Kumagai and Oba) uses a static permittivity of 8.2 to 8.3 by axis. Of two sites it is on the one that is lowest at a charge of +2, by 0.25 eV in PBEsol. Its other charges were started only there, and on another site its levels may differ.", "Aligned by the mean electrostatic potential, HSE06's valence-band top lies 0.28 eV below r²SCAN+rVV10's, and its conduction-band bottom 0.14 eV above r²SCAN+rVV10's, whose gap is 1.96 eV with the supercell's settings. These values leave out spin–orbit coupling, which narrows the ground state's gap by 0.15 eV. Unless it is said below, a deep level stays put while those edges move, so its depth changes by that edge's shift.", "The level (+2/0) takes more than one electron at once (negative U), and there the charge +1 lies 0.29 eV higher with its electron self-trapped (and its self-interaction taken out).", "At a charge of +2, its 2 nearest Mg (at first 2.57 Å away) move about 0.75 Å outwards, and its 2 nearest Cd (at first 2.67 Å away) move about 0.75 Å outwards. At a charge of 0, its 2 nearest Mg (at first 2.57 Å away) move about 0.15 Å outwards, and its 2 nearest Cd (at first 2.67 Å away) move about 0.75 Å inwards.", "These energies put the crystal 49 meV per atom above its competing phases of other formulas, so it is taken as level with them, which narrows the chemical potentials' range or fixes them.", "The following capture's numbers are only for information, and aren't settled, since one of its two states is never stable. At a charge of +1 the defect can capture a hole from the valence-band top, which frees 1.53 eV. The atoms then move, by 13.0 amu^½ Å in mass-weighted distance, and give 1.14 eV to phonons, so the emission peaks at 0.39 eV. Of that relaxation, 0.15 eV is the correction for the cell's size, mostly for the ions' polarisation beyond it. The motion and its forces are only those within the cell. By the forces that set off that motion, the phonons' mean energy is 12 meV, and so the Huang–Rhys factor is 95. That makes the band 0.28 eV wide at half its height in the cold, and 0.58 eV at 300 K. The two states' parabolas cross 0.03 eV up, which is the classical barrier to capture without light. Any error in HSE06's gap passes into these energies. This capture is at the level (+2/+1), 1.53 eV above the valence-band top and 0.86 eV below the conduction-band bottom. That isn't among the levels above, since the state at a charge of +1 misses being stable by 0.29 eV where it comes nearest. In that state the electron traps itself. 40% of its orbital is on one Cd, with 13% on one Te and 18% in all on two Se nearby. The Cd's 2 bonds to Se, of 2.57 Å, lengthen by 0.17 Å, and its bond to Te, of 2.72 Å, lengthens by 0.16 Å. The Cd moves 1.09 Å relative to those neighbours.", "No run was made at a negative charge, since the search stops where PBEsol shows no level of the defect's own for more electrons, so such a state isn't ruled out.", "A separate search, for the crystal's doping limits, found this defect lower, with a formation energy at the valence-band top of 4.25 eV at a charge of −1, though perhaps on another site. So a stable charge or a level may be missing or wrong here.", "With the Fermi level at the valence-band top, the formation energy is 1.08 eV at a charge of +1. By these runs that charge is never stable.", "With the Fermi level less than 0.22 eV above the valence-band top its energy is below zero, so it would form until it had pushed the Fermi level back."]}, "run_times": {"this_property": ["Our DFT code, r²SCAN single point, 2 runs (8 atoms): 8 s (36 k-points) and 30 s (200 k-points) on 4 vCPUs.", "Our DFT code, r²SCAN single point with band energies (8 atoms, 36 k-points, bands at 106 k-points): 9 s on 16 vCPUs (AMD EPYC).", "Our DFT code, r²SCAN single point with band energies, 2 runs (8 atoms): 8 s (75 k-points, bands at 4 k-points) and 13 s (36 k-points, bands at 5 k-points) on 4 vCPUs.", "Our DFT code, HSE06 single point (8 atoms, 48 k-points): 44 s on 16 vCPUs (AMD EPYC).", "Our DFT code, r²SCAN DFPT Γ-point phonons, permittivity and Born charges with their ground state (8 atoms, 72 k-points, 7×7×7 k-mesh for the density and further k-points of its own for the field's response): 2.6 min on 16 vCPUs (AMD EPYC).", "pydefect, finite-size charge corrections, 10 runs: 2 to 3 s each on 4 vCPUs (AMD EPYC), summing to 23 s.", "Its runs, timed or not, include those on the perfect crystal, and any on an element, but not those behind its hull of competing phases."]}}